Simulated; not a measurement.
{"material": "amorphous SiO₂/largely crystalline HfO₂ with an oxide layer of 50% Sc and 50% W", "family": "dipole layers between amorphous silica and largely crystalline hafnia", "design": {"dopant": "W", "codopant": "Sc", "share": 50}, "added_cations_1e14_per_cm2": {"Sc": 3.63, "W": 3.63}, "method": "Learned potentials made this structure. NEP89 quenched the two films, and PET-MAD relaxed them, and then, with every mass set to 25 u, melted the middle of the stack at 5000 K, held it at 3200 K for 4.5 ps, cooled it to 1400 K in 9 ps and then to 100 K, and relaxed it. r²SCAN at 500 eV (PAW, Γ point, dipole correction) then relaxed it for up to 12 steps, towards 0.12 eV/Å. Atoms tagged 0 stayed where the potentials put them, and those tagged 2 moved as one body. The undoped stacks' and crystalline oxides' values were calculated beforehand in the DFT code, with the same PAW files. A threshold shift is the vacuum step of a blank, which is the same stack with a layer of HfO₂, less this stack's.", "check_against_measurements": "This method missed its check: for six elements, differences between mean shifts were 0.32 V off, where 0.25 was allowed and predicting no change gives 0.44. That supports a large change's direction, and not its size. The other quantities are unchecked. Measured with Sc alone, in other stacks: −0.05 V for a whole film of its oxide, with fixed charge taken out (Adachi et al., ECS Transactions 11(4), 157, 2007). No measured shift was compared for W.", "limits": "There is no silicon channel, gate metal or fixed charge, and the layer was put at the interface by hand. The potentials have no explicit long-range electrostatics. PET-MAD's energies favour large dipoles more than r²SCAN's do, so it probably exaggerates differences between layers. The slab's free faces can set its gap. The melt's height is fixed by an assumed volume for each oxide, which the added thickness mostly repeats.", "note": "This is one small glass. Its step scatters from glass to glass by 0.6 to 1.2 V, depending on the layer, so only the mean of many is a prediction. A state's shares are as the DFT code divides it among the atoms, and another division would give other shares.", "zero_of_the_shifts": "The blank only adds HfO₂ to HfO₂, which should shift nothing, yet its vacuum step lies 0.26 ± 0.05 V from that of the stack with no layer, for an unknown cause. So the zero of these shifts is unsure by about that much, and those from the blank were mostly more negative than the measured ones. This layer's mean shift is negative from the blank and positive from the stack with no layer, so the calculation doesn't show which way it moves a threshold.", "threshold_shift_of_all_cells_V": {"mean": -0.121, "standard_error": 0.074, "cells": 128, "mean_from_the_stack_with_no_layer": 0.144}, "r2SCAN": {"vacuum_step_hafnia_less_silica_eV": -0.357, "slab_gap_eV": 3.509, "highest_filled_state_shares": {"Si": 0.0, "O": 0.95, "Hf": 0.05, "Sc": 0.0, "W": 0.0}, "lowest_empty_state_shares": {"Si": 0.0, "O": 0.32, "Hf": 0.01, "Sc": 0.3, "W": 0.37}, "threshold_shift_V": -1.484, "largest_force_left_eV_per_angstrom": 0.078, "dopants": {"Sc": {"effective_coordination_number": 4.76, "oxygen_bond_angstrom": 2.065, "share_of_its_oxygens_on_Si": 0.28, "share_of_its_oxygens_on_Hf": 0.11}, "W": {"effective_coordination_number": 4.01, "oxygen_bond_angstrom": 1.781, "share_of_its_oxygens_on_Si": 0.0, "share_of_its_oxygens_on_Hf": 0.31}}, "Si_O_Si_bridges": 46, "oxygens_on_one_Si": 4, "O_O_bonds": 0}, "structure_from_the_learned_potentials": {"cell_angstrom": [10.5, 10.5, 30.0], "elements": "Si O O O O Si Si O O O Si O Si O O Si Si O Si Si O O O O O O O Si O O Si O O O O O O O Si O Si Si O O Si O Si O O O O Si O O O O Si O O O Si O O Si O O Si O O Si Si Si O O O O Hf O O Hf Hf O O O O O Hf O O O O O Hf O O O Hf O O O O O O Hf O O Hf Hf Hf O O O O O Hf O O Hf Hf Hf O O Hf O O Hf O O O O Hf Hf O O Hf O Hf O Hf Hf O Hf Hf O O O O Sc O O W O Sc W O O O O Sc O O O O Sc O O W O W O", "tags": "11111010010010001101010101001101001111001001101010010010000111100101101111211121121112111212112221221111212212122111111222222121212211222212222211111111111111111111111111", "positions_angstrom": [[8.509, 3.024, 12.777], [6.636, 7.347, 12.342], [1.815, 8.459, 11.494], [8.343, 9.126, 12.218], [8.221, 4.632, 13.201], [1.683, 9.349, 6.002], [9.026, 7.236, 9.486], [3.358, 4.165, 8.598], [4.925, 0.256, 5.76], [8.799, 8.849, 9.695], [9.61, 0.079, 6.187], [5.833, 0.377, 8.227], [3.065, 1.994, 11.54], [0.012, 7.313, 8.879], [5.95, 8.423, 5.431], [5.747, 9.278, 8.497], [7.865, 2.174, 10.084], [2.236, 3.287, 12.035], [7.364, 8.308, 6.275], [5.831, 3.063, 11.93], [2.105, 6.207, 7.846], [0.12, 4.874, 12.382], [8.967, 1.576, 6.009], [9.6, 2.474, 13.778], [4.511, 8.769, 7.551], [5.696, 8.866, 10.1], [7.072, 8.589, 7.858], [4.584, 9.181, 5.957], [7.937, 0.618, 10.526], [2.37, 0.593, 11.998], [1.116, 0.447, 8.308], [4.569, 2.004, 12.209], [8.209, 4.13, 6.699], [3.106, 8.949, 5.279], [9.267, 7.0, 13.437], [2.434, 5.996, 12.344], [6.383, 2.816, 10.404], [5.734, 9.928, 12.604], [8.014, 2.541, 6.931], [8.266, 6.064, 8.599], [8.282, 7.527, 12.28], [0.682, 6.831, 7.474], [0.907, 7.991, 6.396], [10.358, 10.348, 11.464], [5.624, 8.604, 11.738], [1.533, 2.036, 8.292], [8.895, 9.906, 10.918], [8.243, 2.182, 8.503], [1.487, 4.951, 10.15], [2.145, 10.183, 7.314], [6.48, 2.259, 6.523], [1.411, 10.008, 11.225], [10.131, 0.107, 7.744], [10.202, 5.732, 6.818], [5.431, 4.536, 12.369], [7.892, 6.78, 6.106], [8.597, 5.654, 7.049], [3.987, 2.076, 7.332], [8.492, 9.428, 5.867], [8.81, 6.701, 10.991], [1.57, 4.742, 11.752], [3.416, 6.665, 10.018], [8.85, 2.924, 11.162], [5.31, 1.259, 6.964], [0.48, 10.253, 5.308], [3.432, 1.982, 9.984], [3.064, 2.584, 8.531], [1.565, 10.269, 9.667], [4.24, 7.872, 12.137], [2.675, 5.5, 9.166], [2.934, 7.266, 11.466], [9.629, 5.426, 13.526], [1.86, 2.946, 19.106], [1.872, 7.549, 15.644], [1.926, 9.235, 22.907], [6.289, 2.896, 18.017], [7.156, 9.268, 19.299], [8.925, 2.944, 19.027], [8.924, 9.235, 22.905], [3.656, 9.27, 19.318], [1.89, 6.758, 20.553], [3.676, 8.909, 24.72], [1.83, 8.164, 19.012], [8.092, 2.822, 16.022], [0.185, 0.098, 21.06], [1.922, 1.262, 22.705], [0.142, 4.049, 19.372], [0.299, 5.351, 21.044], [1.893, 0.128, 19.08], [5.425, 3.983, 22.906], [7.186, 5.374, 21.046], [8.926, 3.987, 22.909], [5.398, 6.697, 20.572], [7.02, 2.639, 20.602], [3.675, 1.216, 24.66], [0.174, 6.468, 24.67], [3.677, 10.348, 23.189], [7.213, 8.684, 17.181], [7.176, 6.467, 24.665], [1.926, 3.987, 22.904], [0.187, 7.925, 20.933], [0.135, 2.564, 20.834], [3.668, 0.081, 21.027], [5.464, 1.334, 20.616], [0.178, 3.657, 24.719], [3.634, 7.857, 20.806], [5.425, 7.763, 24.296], [0.174, 10.35, 23.19], [7.335, 4.273, 19.304], [7.174, 3.657, 24.721], [3.89, 2.598, 20.466], [0.174, 8.911, 24.719], [8.923, 1.263, 22.709], [3.845, 3.158, 17.3], [3.515, 4.178, 19.272], [3.527, 5.331, 21.009], [0.127, 4.218, 17.289], [8.871, 1.518, 20.521], [8.949, 6.822, 20.65], [8.924, 7.763, 24.296], [8.926, 6.514, 22.711], [3.677, 6.467, 24.668], [5.425, 2.511, 24.295], [5.423, 1.262, 22.709], [0.175, 1.217, 24.662], [1.93, 1.491, 20.537], [7.173, 8.908, 24.72], [9.045, 5.426, 19.256], [5.423, 6.51, 22.712], [7.187, 0.076, 21.036], [8.925, 2.512, 24.295], [1.924, 7.764, 24.299], [3.621, 2.239, 14.561], [7.261, 5.716, 17.571], [0.176, 5.102, 23.196], [5.426, 9.233, 22.903], [3.676, 5.101, 23.194], [7.176, 1.216, 24.666], [0.167, 9.359, 19.478], [7.176, 5.099, 23.194], [1.924, 6.514, 22.714], [1.925, 2.512, 24.291], [7.176, 10.35, 23.192], [3.675, 3.658, 24.719], [8.981, 8.142, 19.062], [8.937, 0.116, 19.083], [1.925, 5.502, 18.845], [0.821, 5.896, 16.574], [7.164, 7.872, 20.806], [4.59, 7.018, 14.942], [2.762, 3.036, 15.871], [5.749, 4.218, 15.313], [10.042, 3.127, 15.663], [6.359, 2.81, 16.25], [5.84, 1.228, 15.591], [5.401, 8.076, 19.099], [5.436, 0.095, 19.055], [6.972, 2.406, 12.932], [5.881, 5.751, 13.907], [5.344, 5.117, 19.218], [3.554, 9.735, 14.503], [7.284, 6.734, 15.058], [9.691, 7.128, 16.628], [4.883, 0.63, 13.881], [10.221, 5.059, 14.956], [3.823, 8.896, 17.162], [3.475, 8.282, 15.555], [1.27, 2.075, 16.031], [7.901, 7.108, 16.689], [2.331, 4.708, 15.489]]}, "structure_after_r2SCAN": {"cell_angstrom": [10.5, 10.5, 30.0], "elements": "Si O O O O Si Si O O O Si O Si O O Si Si O Si Si O O O O O O O Si O O Si O O O O O O O Si O Si Si O O Si O Si O O O O Si O O O O Si O O O Si O O Si O O Si O O Si Si Si O O O O Hf O O Hf Hf O O O O O Hf O O O O O Hf O O O Hf O O O O O O Hf O O Hf Hf Hf O O O O O Hf O O Hf Hf Hf O O Hf O O Hf O O O O Hf Hf O O Hf O Hf O Hf Hf O Hf Hf O O O O Sc O O W O Sc W O O O O Sc O O O O Sc O O W O W O", "tags": "11111010010010001101010101001101001111001001101010010010000111100101101111211121121112111212112221221111212212122111111222222121212211222212222211111111111111111111111111", "positions_angstrom": [[8.53, 2.909, 12.684], [6.671, 7.255, 12.247], [1.839, 8.38, 11.449], [8.416, 9.019, 12.305], [8.206, 4.471, 13.186], [1.683, 9.349, 6.002], [9.048, 7.179, 9.535], [3.358, 4.165, 8.598], [4.925, 0.256, 5.76], [8.763, 8.773, 9.763], [9.61, 0.079, 6.187], [5.833, 0.377, 8.227], [3.064, 1.936, 11.554], [0.012, 7.313, 8.879], [5.95, 8.423, 5.431], [5.747, 9.278, 8.497], [7.841, 2.084, 10.067], [2.189, 3.206, 12.019], [7.364, 8.308, 6.275], [5.822, 2.832, 11.946], [2.105, 6.207, 7.846], [0.155, 4.844, 12.519], [8.967, 1.576, 6.009], [9.666, 2.313, 13.594], [4.511, 8.769, 7.551], [5.68, 8.803, 10.062], [7.072, 8.589, 7.858], [4.584, 9.181, 5.957], [8.0, 0.545, 10.542], [2.437, 0.469, 12.007], [1.116, 0.447, 8.308], [4.522, 1.856, 12.284], [8.209, 4.13, 6.699], [3.106, 8.949, 5.279], [9.164, 6.835, 13.558], [2.475, 5.919, 12.348], [6.32, 2.598, 10.393], [5.691, 9.822, 12.533], [8.014, 2.541, 6.931], [8.266, 6.064, 8.599], [8.305, 7.413, 12.328], [0.682, 6.831, 7.474], [0.907, 7.991, 6.396], [10.386, 10.262, 11.5], [5.655, 8.481, 11.691], [1.533, 2.036, 8.292], [8.907, 9.817, 10.996], [8.243, 2.182, 8.503], [1.484, 4.949, 10.171], [2.145, 10.183, 7.314], [6.48, 2.259, 6.523], [1.423, 9.925, 11.217], [10.131, 0.107, 7.744], [10.202, 5.732, 6.818], [5.431, 4.324, 12.333], [7.892, 6.78, 6.106], [8.597, 5.654, 7.049], [3.987, 2.076, 7.332], [8.492, 9.428, 5.867], [8.927, 6.626, 11.041], [1.552, 4.693, 11.782], [3.447, 6.63, 10.01], [8.828, 2.92, 11.062], [5.31, 1.259, 6.964], [0.48, 10.253, 5.308], [3.42, 1.968, 9.99], [3.064, 2.584, 8.531], [1.552, 10.273, 9.672], [4.264, 7.787, 12.128], [2.675, 5.5, 9.166], [2.96, 7.188, 11.469], [9.578, 5.265, 13.664], [1.245, 1.905, 19.192], [1.62, 6.728, 15.612], [1.302, 8.162, 22.988], [5.972, 2.131, 17.63], [6.47, 8.248, 19.429], [8.35, 1.903, 19.061], [8.3, 8.162, 22.986], [3.03, 8.232, 19.382], [1.272, 5.709, 20.64], [3.052, 7.836, 24.801], [1.198, 7.053, 18.956], [8.037, 2.014, 15.802], [-0.437, -0.982, 21.113], [1.297, 0.19, 22.786], [-0.468, 3.018, 19.422], [-0.271, 4.273, 21.114], [1.256, -0.954, 19.162], [4.801, 2.911, 22.986], [6.547, 4.318, 21.104], [8.302, 2.914, 22.99], [4.773, 5.624, 20.654], [6.335, 1.586, 20.48], [3.05, 0.143, 24.741], [-0.45, 5.396, 24.751], [3.052, 9.275, 23.27], [6.672, 7.899, 17.313], [6.551, 5.394, 24.746], [1.302, 2.914, 22.985], [-0.457, 6.864, 20.924], [-0.498, 1.5, 20.9], [3.026, -0.988, 21.101], [4.811, 0.285, 20.728], [-0.446, 2.584, 24.8], [2.988, 6.818, 20.858], [4.801, 6.69, 24.376], [-0.45, 9.277, 23.271], [6.735, 3.255, 19.284], [6.55, 2.584, 24.802], [3.236, 1.54, 20.615], [-0.45, 7.838, 24.8], [8.299, 0.19, 22.79], [3.352, 2.148, 17.526], [2.925, 3.114, 19.408], [2.954, 4.292, 21.116], [-0.411, 3.577, 17.385], [8.248, 0.472, 20.568], [8.27, 5.769, 20.755], [8.3, 6.69, 24.377], [8.302, 5.442, 22.792], [3.052, 5.394, 24.748], [4.8, 1.439, 24.376], [4.798, 0.189, 22.79], [-0.45, 0.144, 24.743], [1.282, 0.429, 20.623], [6.549, 7.836, 24.801], [8.428, 4.364, 19.397], [4.799, 5.437, 22.793], [6.558, -0.942, 21.121], [8.301, 1.439, 24.376], [1.3, 6.691, 24.38], [3.276, 1.633, 14.607], [6.832, 4.97, 17.669], [-0.449, 4.029, 23.277], [4.802, 8.161, 22.984], [3.052, 4.028, 23.275], [6.552, 0.143, 24.747], [-0.467, 8.302, 19.494], [6.552, 4.026, 23.275], [1.3, 5.442, 22.796], [1.301, 1.439, 24.372], [6.552, 9.277, 23.273], [3.051, 2.585, 24.8], [8.235, 7.044, 19.117], [8.323, -0.955, 19.172], [1.43, 4.488, 18.953], [0.533, 5.297, 16.97], [6.506, 6.84, 20.941], [4.416, 6.413, 14.976], [2.392, 2.226, 16.025], [5.665, 3.569, 15.133], [9.895, 2.724, 15.576], [6.289, 2.073, 15.902], [5.63, 0.558, 15.222], [4.775, 7.012, 19.174], [4.782, -0.941, 19.162], [7.036, 2.232, 12.867], [5.86, 5.288, 14.028], [4.752, 4.052, 19.263], [3.201, 9.039, 14.509], [7.23, 6.128, 15.252], [9.437, 6.548, 16.989], [4.35, 0.058, 13.743], [10.033, 4.754, 15.096], [3.372, 8.115, 17.217], [3.163, 7.567, 15.561], [0.859, 1.334, 16.063], [7.615, 6.409, 16.992], [1.924, 3.911, 15.813]]}, "run_times": ["melt and quench of 2 cells with the learned potential PET-MAD, 64 runs (170 atoms): 4,254 to 5,451 s each on 4 vCPUs (AMD EPYC).", "r²SCAN relaxation, 128 runs (170 atoms): 150 to 1,060 s each on 16 vCPUs (AMD EPYC, Intel Xeon).", "HSE06 single point, 4 runs (170 atoms): 448 to 1,343 s each on 16 vCPUs (AMD EPYC, Intel Xeon)."]}